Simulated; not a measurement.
{"fragment": "(CH3)3CN", "formula": "C4H9N", "face": "Mo₃Si(110)", "about": "Part of a network of reactions for the thermal atomic layer deposition of Mo3Si on itself. The slab was cut from the crystal at rev-vdW-DF2's lattice (a = 4.891 Å), and is 6.7 Å thick, with its lowest 44% of atoms held and Si outermost. In rev-vdW-DF2 it had the lowest surface energy of 15 endings of 5 low-index faces that aren't polar, each in its smallest cell, at chemical potentials midway between those of the film's equilibria with its two neighbouring solids. In rev-vdW-DF2's tests of this slab with Cl, CO and an adatom, a finer k-mesh than the energies' moved an energy of adsorption by up to 0.008 eV (0.5%), a wider cell (where the site was the same) by 0.005 eV (0.3%), and more held layers by 0.05 eV (3.1%), where the percentages are of those energies' mean size.", "method": "Plane-wave PAW DFT. rev-vdW-DF2 made the structures and vibrations, from starts that learned potentials proposed, and r²SCAN+rVV10, optB88-vdW and RPBE are single points on those structures. optB88-vdW is close kin to rev-vdW-DF2, so their agreement shows little, and RPBE has no dispersion, so it binds large fragments too weakly. A star marks what is adsorbed. Each fragment is alone in its cell on a clean face, where a film that grows is crowded and rough. Energies are electronic, with no zero-point energy unless they say so. The slab is Mo48Si24, with its lowest 32 atoms held, in a cell of 1.35 nm² by 25 Å, with a dipole correction. Its k-mesh is 2×2 shifted for structures and 3×3 shifted for energies, which are extrapolated from a Gaussian smearing of 0.2 eV. Each energy had a search for lower electronic states. rev-vdW-DF2's also tested for a magnet, and the other methods have spin only where it found one. Free molecules and solids were relaxed in rev-vdW-DF2 too, in cells and meshes of their own, and each method has one cutoff for them and the slab. Atoms count as bonded within 1.22 times the sum of their covalent radii plus 0.1 Å, and hollows of different stacking aren't told apart. Wavenumbers are with the slab held still, so by the reduced mass the stretch of a bond to one of its atoms is too low, by up to about half where that atom is much the lighter.", "search": "The learned potential PET-MAD relaxed 112 starts, which were made by docking it at random sites. It then tried 96 changes to the lowest. Another learned potential relaxed 144 more starts. DFT relaxed 2 of the proposed structures.", "known_errors": ["Against 9 binding energies of H, O and small molecules on Ru, Rh and Ir, derived from measurements, the mean absolute error was 0.33 eV (29% of the mean size) in rev-vdW-DF2, 0.49 (43%) in r²SCAN+rVV10, 0.33 (29%) in optB88-vdW and 0.29 (25%) in RPBE. In rev-vdW-DF2, all of them were too strong. RPBE's error is mostly that of NH₃ and two alkanes, which it binds too weakly or not at all. In rev-vdW-DF2, 7 differences between them of over 0.2 eV (0.61 on average) were 25% off, and 100% had the right sign. So rev-vdW-DF2 missed our pass mark (0.2 eV and 25%, with differences under 50% off and 85% right in sign). Trends between faces are barely tested. No measured case had a halogen, a precursor or a large ligand, or was on Mo or a compound.", "A random 75 early fragments were searched again, about three times as hard and from another seed. In rev-vdW-DF2 that found a state over 0.1 eV lower (3% of a mean formation energy) in 6 of them, by at most 0.8 eV. The larger ones among them had had about 50 to 65 starts on PET-MAD, where later ones have 112."], "first_starts_that_became_something_else_on_PET-MAD": {"CH3C(CH3)NCH3*": 21}, "formation_energy_eV": {"reaction": "4 CH4(g) + NH3(g) → (CH3)3CN* + 5 H2(g)", "rev-vdW-DF2": 1.81, "r²SCAN+rVV10": 2.23, "optB88-vdW": 1.71, "RPBE": 3.6, "range": "1.89 eV, 81% of their mean size (0.52 eV without RPBE)", "signs": "agree"}, "in_rev-vdW-DF2": {"bonded": "N to 2 Mo and 1 Si", "bonds_to_the_slab_Å": {"N14–Si(s)": [1.77], "N14–Mo(s)": [2.17, 2.27]}, "own_bonds_Å": {"C1–C5": 1.53, "C5–C6": 1.54, "C5–C10": 1.53, "C5–N14": 1.5}, "bader_charge_e": -1.17, "bader_charges_e": {"C1": 0.02, "C5": 0.34, "C6": 0.02, "C10": 0.02, "N14": -1.53}, "work_function_eV": {"clean": 4.7, "with_it": 4.28}, "d_band_centre_of_the_bonded_atoms_when_clean_eV": -0.28, "largest_move_of_a_slab_atom_Å": 0.17, "wavenumbers_cm-1": "45 68 90 191 215 244 264 295 301 363 380 487 508 579 771 898 903 925 931 1009 1010 1154 1201 1206 1343 1343 1372 1416 1417 1422 1439 1441 1451 2920 2923 2930 2986 2989 2997 3007 3010 3015", "structure_Å": "C1 0.00 0.00 3.00; H2 0.05 0.02 4.10; H3 -0.84 -0.64 2.70; H4 0.93 -0.45 2.62; C5 -0.18 1.42 2.47; C6 1.02 2.29 2.89; H7 0.89 3.33 2.55; H8 1.11 2.30 3.99; H9 1.95 1.89 2.46; C10 -1.48 2.02 3.02; H11 -2.35 1.41 2.72; H12 -1.64 3.04 2.66; H13 -1.44 2.05 4.12; N14 -0.24 1.42 0.97; Mo(s) -1.77 0.60 -0.49; Mo(s) 1.18 0.78 -0.53; Si(s) -0.39 2.90 0.00"}, "run_times": ["a search for a fragment's poses with the learned potential PET-MAD (86 atoms): 795 s on 16 vCPUs (AMD EPYC).", "relaxations with a learned potential, and not DFT (86 atoms): 23 s on one shared H100.", "rev-vdW-DF2 relaxation of a slab, 3 runs (72 to 86 atoms): 31 to 253 s each on 16 vCPUs (AMD EPYC, Intel Xeon).", "rev-vdW-DF2 single point on a slab, with a search for lower electronic states, 3 runs (72 to 86 atoms): 15 to 273 s each on 16 vCPUs (AMD EPYC).", "r²SCAN+rVV10 single point on a slab, with a search for lower electronic states, 2 runs (72 to 86 atoms): 108 to 148 s each on 16 vCPUs (AMD EPYC).", "optB88-vdW single point on a slab, with a search for lower electronic states, 2 runs (72 to 86 atoms): 43 to 65 s each on 16 vCPUs (AMD EPYC).", "RPBE single point on a slab, with a search for lower electronic states, 2 runs (72 to 86 atoms): 35 to 42 s each on 16 vCPUs (AMD EPYC).", "rev-vdW-DF2 force constants of an adsorbate by finite differences in the DFT code, 3 runs (86 atoms): 479 to 753 s each on 16 vCPUs (AMD EPYC)."]}